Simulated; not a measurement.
{"formula": "KMgH9C2O10", "space_group": "P-1", "property": "a calculation that gave no result", "of": {"calculation": "full electron–phonon transport", "settings": {"carriers": "electrons"}}, "method": {"name": "An attempt at the Boltzmann equation with all phonons and electron–phonon matrix elements in PBEsol at the structure given", "program": "ABINIT 10.8.3, and our DFT code for HSE06's bands"}, "notes": ["The remaining notes are on the crystal's structure and ground state.", "The gap in r²SCAN is typically 20 to 30% too narrow, by our tests."], "structure": {"cell": {"a": 5.305, "b": 6.669, "c": 6.985, "alpha": 116.3, "beta": 90.56, "gamma": 107.52}, "sites": [["K", "1a", 0, 0, 0], ["Mg", "1h", 0.5, 0.5, 0.5], ["H", "1c", 0, 0.5, 0], ["H", "2i", 0.0034, 0.6679, 0.4256], ["H", "2i", 0.1948, 0.2061, 0.599], ["H", "2i", 0.3639, 0.7472, 0.8733], ["H", "2i", 0.4244, 0.9176, 0.7608], ["C", "2i", 0.3722, 0.6938, 0.2024], ["O", "2i", 0.1373, 0.2714, 0.5101], ["O", "2i", 0.1983, 0.6723, 0.0525], ["O", "2i", 0.2927, 0.568, 0.2985], ["O", "2i", 0.3919, 0.1596, 0.7563], ["O", "2i", 0.4628, 0.7847, 0.7681]], "relaxed_in": "r²SCAN", "starting_structure": "a calculated one from the Materials Project"}, "ground_state": {"method": "r²SCAN", "program": "our DFT code", "energy_above_hull_meV_per_atom": 1, "magnetic_order": "none"}, "notes_on_the_results": {"notes": ["It was stopped before it finished."]}, "run_times": {"this_calculation": ["ABINIT, PBEsol search for band valleys with its ground state (23 atoms): 34 min on 32 vCPUs (Intel Xeon).", "ABINIT, PBEsol DFPT electron–phonon coupling with its ground state and iterative Boltzmann mobilities, unfinished (23 atoms, 3×3×3 q-mesh): 20 h on 60 vCPUs (AMD EPYC)."]}}